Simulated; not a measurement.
{"formula": "ZnVP2O7", "space_group": "P-1", "property": "magnetocrystalline anisotropy and orbital moments", "method": {"name": "r²SCAN with spin–orbit coupling, in the projected form, by second variation", "program": "dft", "known_error": "On insulators with first-row d³ or high-spin d⁵ ions in our tests, it missed the measured anisotropy by up to 0.35 meV per magnetic atom. On eight of those in the DFT code, second variation missed by up to 0.13 meV, which was half of that crystal's measured value, and gave the wrong sign for one with a tiny anisotropy. r²SCAN has no unique form for spins that can tilt. On 60 random magnets with small cells, in the DFT code but with older PAW data and coarser k-meshes, the spin–orbit part in its multicollinear form, which we trust less, differed from the projected form's by a median of 21%, and had the other sign for 6. In the projected form, second variation came within 10% of self-consistent runs for 56 of the 58 of those that had both."}, "notes": ["These values belong to the calculated collinear order, which may well not be the real one, and another order would have others.", "Spin–orbit coupling is added to the collinear state by second variation. In r²SCAN the spin moments within atomic spheres are V ±2.23 μB. This calculation leaves out the U, so its moments and gap differ from the ground state's. Without spin–orbit coupling, and on a rough k-mesh, the gap is about 1.5 eV.", "The anisotropy is for 0 K, and includes the dipolar energy. We haven't tested the orbital moments against measurements.", "The remaining notes are on the crystal's structure and ground state.", "In our tests on oxides, the gap in r²SCAN with a U missed measured ones by 0.5 eV on average, and was about as often too wide as too narrow.", "r²SCAN+U can choose the wrong magnetic order, or give one to a crystal that really has none."], "caution": "The crystal's structure or ground state is in some doubt; see the notes after the results.", "values": {"anisotropy_constant_MJ_per_m3": 0.02, "anisotropy_energy_meV_per_magnetic_atom": 0.015, "easy_axis": "[0.91 1 −0.55]", "hard_axis": "[−0.33 0.65 1]", "direction_is_clear_of_the_known_error": false, "orbital_moments_μB": {"spins along [0.91 1 −0.55]": {"V": -0.028}, "spins along [1 −0.58 0.29]": {"V": -0.027}}}, "structure": {"cell": {"a": 5.178, "b": 6.561, "c": 7.709, "alpha": 78.57, "beta": 85.08, "gamma": 71.99}, "sites": [["Zn", "2i", 0.1784, 0.3437, 0.3701], ["V", "2i", 0.1622, 0.8409, 0.8529], ["P", "2i", 0.3066, 0.8078, 0.4251], ["P", "2i", 0.2763, 0.3125, 0.8737], ["O", "2i", 0.1403, 0.6495, 0.4329], ["O", "2i", 0.1538, 0.0381, 0.338], ["O", "2i", 0.0881, 0.547, 0.8233], ["O", "2i", 0.1109, 0.1528, 0.9187], ["O", "2i", 0.4832, 0.2887, 0.0041], ["O", "2i", 0.5792, 0.7311, 0.3152], ["O", "2i", 0.419, 0.7953, 0.6068]], "relaxed_in": "r²SCAN+U (U = 1 eV on V)", "starting_structure": "a calculated one from the Materials Project"}, "ground_state": {"method": "r²SCAN+U", "program": "dft", "energy_above_hull_meV_per_atom": 21, "magnetic_order": "antiferromagnetic"}, "notes_on_the_results": {"notes": ["In the calculated order, spins are opposed in all of the V–V pairs at 3.37 Å. The real crystal's pattern can be another.", "The easiest direction comes out as [0.91 1 −0.55]. Spins along [1 −0.58 0.29] cost 0.0154 meV per magnetic atom more, and along [−0.33 0.65 1], the hardest, 0.0507. The barrier between the first two is K = 0.0202 MJ/m³. K is less than semilocal functionals usually miss by in an insulator, so which direction is easier isn't settled.", "In meV per magnetic atom, the energy along [1 −0.58 0.29] less that along [0.91 1 −0.55] is made of +0.0153 from spin–orbit coupling in second variation and +0.0000 from the dipolar fields between the atoms (without a sample's shape). Half the change in each element's spin–orbit energy is Zn +0.0001, V +0.0147, P +0.0004, O +0.0002. That splits what two elements cause together equally between them, and would add up to the first part if second order were exact.", "Orbital moments are means over a site's atoms, projected on orthogonalised (Löwdin) atomic orbitals, in second variation, and positive where parallel to the atom's spin.", "The dipolar part is summed over the spin density of the run without spin–orbit coupling. It leaves out each atom's field on itself, taking an atom to be all the points that lie nearest to it. With touching spheres as the atoms, it would be +0.0036 meV per magnetic atom, in place of +0.0000.", "In its projected form, r²SCAN sees the spin density only along the direction that is being tested, so a tilt of the spins away from that direction has no exchange field.", "The finest k-mesh has 320 points, with a smearing of 0.05 eV. The directions are compared by their free energies at that smearing. The PAW data and the cutoff, of 594 eV, are the defaults of the DFT code.", "The remaining notes are on the crystal's structure and ground state.", "The crystal's relaxation moved far from the starting structure.", "Another structure of this formula, one from the Materials Project in space group P2_1/c, lies 8 meV per atom below the crystal."]}, "run_times": {"this_property": ["r²SCAN single point (22 atoms, 40 k-points, spin-polarised): 1.8 min on 4 vCPUs (Intel Xeon).", "NumPy and SciPy, dipolar sum over the spin density: 47 s on 4 vCPUs (Intel Xeon).", "r²SCAN single point with force-theorem magnetic anisotropy, continued from the converged state, 2 runs (22 atoms, 40 k-points, spin-polarised): 5.3 min and 21 min (320-point k-mesh for the non-self-consistent bands) on 4 vCPUs (Intel Xeon).", "Together these used 1.9 vCPU-hours."]}}